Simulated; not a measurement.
{"formula": "BaNiCuGe", "space_group": "R3m", "property": "orbital make-up of the electronic states", "method": {"name": "r²SCAN, with Löwdin's projections of the states", "program": "our DFT code", "known_error": "In our tests on 61 crystals, our DFT code and VASP agreed within 0.05 eV on a centre and 1 point on a share nine times in ten, but another choice of orbitals often changes a share by 10 to 60% of itself, and typically moves a centre by 0.1 eV, or by 0.3 for an early metal's d and 0.7 for a metal's p."}, "notes": ["Our DFT code projects the states on free atoms' orbitals, made orthogonal by Löwdin's method, and our own script averages over energy, so counts and shares are approximate.", "A shell's centre is the mean energy of the middle 80% of its filled states, over all its element's atoms, and its marks are the means around their 10% and 90% points. Its count includes its share of the bonds, so a formally empty shell has one too.", "Energies are from the Fermi level, and states are counted down to −12 eV, or −17 for Ba 5p, Ge 4s and Ge 4p. A shell may have gaps between its marks, so its centre is a mean and needn't be a level. Weight in a distant band can pull a mark far out, and the centre too.", "Densities of states are of both spins, and are converged to about 5%, except beside narrow peaks and in dips. Those at the Fermi level are averaged over about 0.1 eV, so beside a steep edge they take in its tail.", "The rest of the states lies in shells that aren't named, such as most elements' outer s, or in no orbital, as between the atoms. Most metals' empty p shells aren't projected on, so their neighbours' counts and shares take in part of that weight.", "The empty d shell of Ba is projected on for the shares, and not for the counts.", "The d shell of Ba is wide enough to take in part of the neighbours' states, so its weight at the Fermi level can be too high.", "These states are calculated without spin–orbit coupling, which would split Ba 5p."], "structure": {"cell": {"a": 4.147, "c": 17.233}, "sites": [["Ba", "3a", 0, 0, 0], ["Ni", "3a", 0, 0, 0.4954], ["Cu", "3a", 0, 0, 0.8106], ["Ge", "3a", 0, 0, 0.1928]], "relaxed_in": "r²SCAN", "starting_structure": "a calculated one from the Alexandria database"}, "values": {"filled_shells": {"Ba 5p": {"electrons_per_atom": 6.0, "centre_eV": -13.99, "lower_mark_eV": -14.3, "upper_mark_eV": -13.5}, "Ni 3d": {"electrons_per_atom": 9.0, "centre_eV": -1.56, "lower_mark_eV": -3.2, "upper_mark_eV": -0.7}, "Cu 3d": {"electrons_per_atom": 9.8, "centre_eV": -3.23, "lower_mark_eV": -4.0, "upper_mark_eV": -1.9}, "Ge 4s": {"electrons_per_atom": 1.6, "centre_eV": -8.73, "lower_mark_eV": -10.0, "upper_mark_eV": -3.6}, "Ge 4p": {"electrons_per_atom": 3.7, "centre_eV": -2.84, "lower_mark_eV": -5.5, "upper_mark_eV": -0.4}}, "states_at_the_fermi_level_per_eV_per_atom": 0.42, "mean_states_per_eV_per_atom_in_ranges_from_the_fermi_level": {"−1.5 to 0 eV": 1.22, "−0.3 to 0 eV": 0.56, "0 to 0.3 eV": 0.49, "0 to 1.5 eV": 0.59}, "shares_at_the_fermi_level_percent": {"Ni 3d": 29, "Ba 5d": 28, "Ge 4p": 21, "Cu 3d": 7, "Ge 4s": 2, "the rest": 14}, "states_at_the_fermi_level_per_eV_per_atom_of_its_element": {"Ba 5d": 0.47, "Ni 3d": 0.49, "Cu 3d": 0.11, "Ge 4s": 0.025, "Ge 4p": 0.34}}, "ground_state": {"method": "r²SCAN", "program": "our DFT code", "energy_above_hull_meV_per_atom": 110, "magnetic_order": "none"}, "notes_on_the_results": {"notes": ["Within 1.5 eV of the Fermi level the density of states, per eV and atom and averaged over about 0.1 eV, is highest (2.68) at −1.30 eV. It stays above half of that from −1.63 to −1.12 eV, which reaches beyond those 1.5 eV. Within 1.5 eV of the Fermi level it is lowest (0.23) at +1.15 eV."]}, "run_times": {"this_property": ["Our DFT code, r²SCAN single point with density of states, 2 runs (4 atoms, 10×10×10 k-mesh, 19×19×19 k-mesh for the density of states): 25 to 35 s each on 16 vCPUs (Intel Xeon).", "Of these, the runs added for the analysis of the shells (methods run: r²SCAN) used 9.3 vCPU-minutes.", "Of these, the runs added for the analysis of the Fermi level (methods run: r²SCAN) used 6.7 vCPU-minutes.", "A calculation may also rest on runs that weren't added for it."]}}